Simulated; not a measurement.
{"formula": "Cu2CdGeTe2S2", "space_group": "C2", "property": "point defect", "of": {"defect": "N on S's site"}, "method": {"name": "HSE06 supercell at one k-point, with the atoms held where r²SCAN left them after a search in PBEsol, and corrected for its size", "program": "VASP 6.6.1, with our DFT code for the band gap and the permittivities, and pydefect 0.10.1 for the correction"}, "notes": ["Charges from +1 to −1 were calculated, in a supercell of 48 atoms whose images lie 10.8 Å apart. There, at one mean-value k-point, away from Γ, VASP relaxed eight defect structures with PBEsol, and then, with r²SCAN, the best at each charge that the defect held. A relaxation stops, often at its first step in the second functional, once it is predicted to gain under 4 meV more in the first or 8 meV in the second, and that gain is counted. One that runs out of steps may have up to 50 meV left. The size correction (after Kumagai and Oba) uses a static permittivity of 12.1 to 13.6 by axis, from our DFT code's perturbation theory with r²SCAN. That functional gives this crystal a direct gap of only 0.41 eV, so the permittivity is a rough one, from a coarse k-mesh that avoids the points of high symmetry.", "Only the nearest neighbours are listed, so longer bonds may be left out.", "The remaining notes are on the crystal's structure and ground state.", "r²SCAN puts Cu's and Ag's filled d levels too high, so such a compound's gap is typically 0.6 to 1.1 eV too narrow, and can close."], "caution": "Some of these results are doubtful; see the notes after them.", "values": {"host_band_gap_eV": 1.04, "stable_charges": [0, -1], "transition_levels": [{"charges": "0/-1", "above_valence_band_eV": null, "below_conduction_band_eV": null}]}, "structure": {"cell": {"a": 12.505, "b": 5.831, "c": 5.839, "beta": 116.08}, "sites": [["Cu", "4c", 0.2502, 0, 0.3031], ["Cd", "2a", 0, 0.479, 0], ["Ge", "2b", 0, 0.0397, 0.5], ["Te", "4c", 0.142, 0.7794, 0.8721], ["S", "4c", 0.1306, 0.2427, 0.3984]], "relaxed_in": "r²SCAN", "starting_structure": "a calculated one from the Open Quantum Materials Database"}, "ground_state": {"method": "r²SCAN", "program": "our DFT code", "energy_above_hull_meV_per_atom": 41, "magnetic_order": "none"}, "notes_on_the_results": {"notes": ["VASP then ran HSE06 on three of the defect's structures and on the perfect cell, with the atoms held. Those are the states that were stable in r²SCAN or might become so, and the hybrid hasn't tested any other charge. The valence-band top is the perfect cell's highest level, moved by r²SCAN's step from its k-point to the true top, and the gap of 1.0 eV is HSE06's by our DFT code. These values leave out spin–orbit coupling, which narrows the ground state's gap by 0.05 eV.", "A carrier that is widely spread in r²SCAN isn't shown to be localised in the hybrid. In so small a cell its exchange with itself and the size correction then make its level too deep, so that isn't settled. In our tests such acceptors came out 0.15 to 0.35 eV deeper than measured.", "As the Fermi level rises through the gap, the defect's charge goes from 0 to −1. (0/−1) isn't settled, and came out 0.22 eV above the valence-band top and 0.83 eV below the conduction-band bottom. No positive state was found to be stable in the gap (though the crossing (+1/0) lies only 0.25 eV inside the valence band).", "Counting from the valence-band top, the study from r²SCAN's energies, in the same gap, has (0/−1) shallow, about 0.036 eV from the valence-band top by a hydrogen-like model.", "At a charge of −1, it has 1 Ge at 1.83 Å, 2 Cu at 1.97 Å and 1 Cd at 2.22 Å, where S had 2 Cu at 2.29 Å, 1 Ge at 2.30 Å and 1 Cd at 2.58 Å. At a charge of 0, with one unpaired electron and 55% of the atoms' spin on two Cu and one N, it has 1 Ge at 1.85 Å, 2 Cu at 1.96 Å and 1 Cd at 2.24 Å, where S had 2 Cu at 2.29 Å, 1 Ge at 2.30 Å and 1 Cd at 2.58 Å."], "on_the_method": {"known_error": "Only two deep acceptors' levels were checked, which were 0.06 and 0.13 eV deeper than measured."}}, "run_times": {"this_property": ["Our DFT code, r²SCAN single point (8 atoms, 48 k-points): 9 s on 4 vCPUs (AMD EPYC).", "Our DFT code, HSE06 single point with band energies (8 atoms, 75 k-points, bands at 1 k-point): 76 s on 16 vCPUs (AMD EPYC).", "Our DFT code, r²SCAN single point with band energies (8 atoms, 5×5×5 k-mesh, bands at 4 k-points): 16 s on 4 vCPUs (AMD EPYC).", "Our DFT code, r²SCAN DFPT permittivity and Born charges with their ground state (8 atoms, 48 k-points): 2.9 min on 16 vCPUs (AMD EPYC).", "Our DFT code, r²SCAN DFPT Γ-point phonons with their ground state (8 atoms, 48 k-points): 14 min on 16 vCPUs (AMD EPYC).", "pydefect, finite-size charge corrections, 10 runs: 2 to 3 s each on 4 vCPUs (AMD EPYC), summing to 28 s.", "Its runs, timed or not, include those on the perfect crystal, and the semilocal search for the defect's structures."]}}